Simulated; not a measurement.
{"formula": "Er3Fe4Ge4", "space_group": "Immm", "property": "altermagnetism and spin splitting", "method": {"name": "r²SCAN", "program": "our DFT code", "known_error": "Its classing of a given order agreed with a second analysis for all 137 antiferromagnets in our tests, so it is as sure as the calculated order and structure."}, "notes": ["The class leaves out the moments of the 4f electrons that are held in the core, and so holds only while those have no order of their own.", "The remaining notes are on the crystal's structure and ground state.", "Er is calculated as trivalent, with its 4f electrons held in the core, so their moment and levels are left out. Its PAW file is pslibrary's, regenerated with an added f projector that was set by agreement with VASP.", "r²SCAN puts the magnetic metals Cr, Fe and Co too low in energy beside many of their compounds, so one that has been made can seem unstable, most of all where that element is among its competing phases.", "r²SCAN can give a metal moments that are too large, or that the real one lacks, and can choose the wrong order."], "values": {"is_altermagnet_without_4f_moments": false, "largest_spin_moment_within_a_sphere_without_4f_moments_μB": 2.63, "best_other_order_less_best_altermagnet_meV_per_magnetic_atom": -191}, "structure": {"cell": {"a": 4.156, "b": 6.781, "c": 13.47}, "sites": [["Er", "2a", 0, 0, 0], ["Er", "4j", 0.5, 0, 0.3723], ["Fe", "8l", 0, 0.322, 0.3276], ["Ge", "4h", 0, 0.1949, 0.5], ["Ge", "4i", 0, 0, 0.2223]], "relaxed_in": "r²SCAN", "starting_structure": "a calculated one from the Materials Project"}, "ground_state": {"method": "r²SCAN", "program": "our DFT code", "energy_above_hull_meV_per_atom": 32, "magnetic_order_without_4f_moments": "antiferromagnetic"}, "notes_on_the_results": {"notes": ["In the calculated order, spins are parallel out to 2.41 Å, and opposed in half of the Fe–Fe pairs at 3.11 Å and in all at 4.16 Å. The real crystal's pattern can be another.", "It isn't an altermagnet, since a translation takes one spin's atoms to the other's, which makes the two spins' bands the same at every k-point. Of the orders that were searched, the best altermagnet lies 191 meV per Fe higher. That compares the best order of each sort on the structure and k-points of the search's rougher runs, and so leaves out what each gains by relaxing."]}}